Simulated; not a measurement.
{"formula": "FeRuIr4", "space_group": "Cmc2_1", "property": "orbital make-up of the electronic states", "method": {"name": "r²SCAN, with Löwdin's projections of the states", "program": "our DFT code", "known_error": "In our tests on 61 crystals, our DFT code and VASP agreed within 0.05 eV on a centre and 1 point on a share nine times in ten, but another choice of orbitals often changes a share by 10 to 60% of itself, and typically moves a centre by 0.1 eV, or by 0.3 for an early metal's d and 0.7 for a metal's p."}, "notes": ["Our DFT code projects the states on free atoms' orbitals, made orthogonal by Löwdin's method, and our own script averages over energy, so counts and shares are approximate.", "A shell's centre is the mean energy of the middle 80% of its filled states, over all its element's atoms, and its marks are the means around their 10% and 90% points. Its count includes its share of the bonds, so a formally empty shell has one too.", "Energies are from the Fermi level, and states are counted down to −12 eV. A shell may have gaps between its marks, so its centre is a mean and needn't be a level. Weight in a distant band can pull a mark far out, and the centre too.", "Densities of states are of both spins, and are converged to about 5%, except beside narrow peaks and in dips. Those at the Fermi level are averaged over about 0.1 eV, so beside a steep edge they take in its tail.", "The rest of the states lies in shells that aren't named, such as most elements' outer s, or in no orbital, as between the atoms. Most metals' empty p shells aren't projected on, so their neighbours' counts and shares take in part of that weight.", "These states are calculated without spin–orbit coupling, which would split Ir 5d.", "The remaining notes are on the crystal's structure and ground state.", "r²SCAN puts the magnetic metals Cr, Fe and Co too low in energy beside many of their compounds, so one that has been made can seem unstable, most of all where that element is among its competing phases.", "r²SCAN can give a metal moments that are too large, or that the real one lacks, and can choose the wrong order."], "structure": {"cell": {"a": 2.714, "b": 14.001, "c": 8.725}, "sites": [["Fe", "4a", 0, 0.1682, 0], ["Ru", "4a", 0, 0.2782, 0.249], ["Ir", "4a", 0, 0.0564, 0.7526], ["Ir", "4a", 0, 0.1699, 0.4993], ["Ir", "4a", 0, 0.3855, 0.7471], ["Ir", "4a", 0, 0.4979, 0.5017]], "relaxed_in": "r²SCAN", "starting_structure": "a calculated one from the Alexandria database"}, "values": {"filled_shells": {"Fe 3d": {"electrons_per_atom": 6.5, "centre_eV": -3.5, "lower_mark_eV": -5.6, "upper_mark_eV": -1.0}, "Ru 4d": {"electrons_per_atom": 7.2, "centre_eV": -3.19, "lower_mark_eV": -6.1, "upper_mark_eV": -0.7}, "Ir 5d": {"electrons_per_atom": 7.9, "centre_eV": -3.83, "lower_mark_eV": -6.7, "upper_mark_eV": -0.9}}, "states_at_the_fermi_level_per_eV_per_atom": 0.86, "mean_states_per_eV_per_atom_in_ranges_from_the_fermi_level": {"−1.5 to 0 eV": 0.98, "−0.3 to 0 eV": 0.91, "0 to 0.3 eV": 0.85, "0 to 1.5 eV": 1.07}, "shares_at_the_fermi_level_percent": {"Ir 5d": 65, "Ru 4d": 18, "Fe 3d": 11, "the rest": 7}, "states_at_the_fermi_level_per_eV_per_atom_of_its_element": {"Fe 3d": 0.55, "Ru 4d": 0.91, "Ir 5d": 0.83}}, "ground_state": {"method": "r²SCAN", "program": "our DFT code", "energy_above_hull_meV_per_atom": 71, "magnetic_order": "antiferromagnetic"}, "notes_on_the_results": {"notes": ["Within 1.5 eV of the Fermi level the density of states, per eV and atom and averaged over about 0.1 eV, is highest (1.38) at +1.35 eV. Within 1.5 eV of the Fermi level it is lowest (0.80) at +0.05 eV."]}, "run_times": {"this_property": ["Our DFT code, r²SCAN single point with density of states (12 atoms, 676 k-points, 5,000-point k-mesh for the density of states, spin-polarised): 15 min on 16 vCPUs (Intel Xeon)."]}}